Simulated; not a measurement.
{"formula": "ZrTi2Al", "space_group": "Cmcm", "property": "orbital make-up of the electronic states", "method": {"name": "r²SCAN, with Löwdin's projections of the states", "program": "our DFT code", "known_error": "In our tests on 61 crystals, our DFT code and VASP agreed within 0.05 eV on a centre and 1 point on a share nine times in ten, but another choice of orbitals often changes a share by 10 to 60% of itself, and typically moves a centre by 0.1 eV, or by 0.3 for an early metal's d and 0.7 for a metal's p."}, "notes": ["Our DFT code projects the states on free atoms' orbitals, made orthogonal by Löwdin's method, and our own script averages over energy, so counts and shares are approximate.", "A shell's centre is the mean energy of the middle 80% of its filled states, over all its element's atoms, and its marks are the means around their 10% and 90% points. Its count includes its share of the bonds, so a formally empty shell has one too.", "Energies are from the Fermi level, and states are counted down to −17 eV. A shell may have gaps between its marks, so its centre is a mean and needn't be a level. Weight in a distant band can pull a mark far out, and the centre too.", "Densities of states are of both spins, and are converged to about 5%, except beside narrow peaks and in dips. Those at the Fermi level are averaged over about 0.1 eV, so beside a steep edge they take in its tail.", "The rest of the states lies in shells that aren't named, such as most elements' outer s, or in no orbital, as between the atoms. Most metals' empty p shells aren't projected on, so their neighbours' counts and shares take in part of that weight."], "caution": "The crystal's structure or ground state is in some doubt; see the notes after the results.", "structure": {"cell": {"a": 5.947, "b": 10.254, "c": 4.78}, "sites": [["Zr", "4c", 0, 0.1655, 0.25], ["Ti", "8g", 0.2318, 0.4194, 0.25], ["Al", "4c", 0, 0.6654, 0.25]], "relaxed_in": "r²SCAN", "starting_structure": "a calculated one from the Open Quantum Materials Database"}, "values": {"filled_shells": {"Zr 4d": {"electrons_per_atom": 3.3, "centre_eV": -1.55, "lower_mark_eV": -3.7, "upper_mark_eV": -0.3}, "Ti 3d": {"electrons_per_atom": 2.9, "centre_eV": -1.19, "lower_mark_eV": -3.0, "upper_mark_eV": -0.3}, "Al 3p": {"electrons_per_atom": 2.5, "centre_eV": -2.32, "lower_mark_eV": -4.1, "upper_mark_eV": -0.9}}, "states_at_the_fermi_level_per_eV_per_atom": 0.44, "mean_states_per_eV_per_atom_in_ranges_from_the_fermi_level": {"−1.5 to 0 eV": 1.06, "−0.3 to 0 eV": 0.93, "0 to 0.3 eV": 0.62, "0 to 1.5 eV": 1.05}, "shares_at_the_fermi_level_percent": {"Ti 3d": 60, "Zr 4d": 25, "Al 3p": 5, "the rest": 10}, "states_at_the_fermi_level_per_eV_per_atom_of_its_element": {"Zr 4d": 0.43, "Ti 3d": 0.53, "Al 3p": 0.097}}, "ground_state": {"method": "r²SCAN", "program": "our DFT code", "energy_above_hull_meV_per_atom": 23, "magnetic_order": "antiferromagnetic"}, "notes_on_the_results": {"notes": ["Within 1.5 eV of the Fermi level the density of states, per eV and atom and averaged over about 0.1 eV, is highest (1.46) at +0.90 eV. Within 1.5 eV of the Fermi level it is lowest (0.40) at +0.05 eV.", "The remaining notes are on the crystal's structure and ground state.", "Learned potentials relaxed some other structures of this formula and put them higher, and DFT didn't calculate them, so one may still be lower.", "Only some starts reach its moments, and DFT often gives such a metal moments that the real one lacks, so this one's may not be real."]}, "run_times": {"this_property": ["Our DFT code, r²SCAN single point with density of states (8 atoms, 392 k-points, 2,366-point k-mesh for the density of states, spin-polarised): 91 s on 16 vCPUs (AMD EPYC)."]}}